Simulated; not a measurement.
{"material": "ZrO2 with Be on 6.25% of the cation sites and compensating vacancies on 3.12% of the O sites, stress-free", "series": ["ZrO2 with 2 X on cation sites and 2 anion vacancies, in a cell of 32 formula units, stress-free: the element X changes", "Fluorite oxides with 2 Be on cation sites and 2 anion vacancies, in a cell of 32 formula units, stress-free: the host changes", "ZrO2 with n Be on cation sites and n anion vacancies, in a cell of 32 formula units, stress-free: the number n changes"], "method": "Plane-wave PAW DFT in our DFT code, with static nuclei, in a neutral periodic cell of 32 formula units, Zr30Be2O62. Structures were searched with the learned potential PET-MAD, which also proposed the steps, and relaxed on r²SCAN+rVV10's forces at the k-point (¼, ¼, ¼). Values in r²SCAN, PBEsol and LDA are each relaxed again in that functional, on its own lattice, and HSE06's are single points on the r²SCAN+rVV10 structures. Energies, gaps and charges are taken on four k-points that include Γ, after a search for lower electronic states, which also tries spin in the main method, and in the others if the gap is narrow. A gap is between the last filled and the first empty level there, a defect's included. The smooth cutoff is centred at 570 eV, or 510 eV in HSE06. The cell's edges are free and its angles held. The polar phase's long axis is a, its polar and spacer layers alternate along b, and its polar axis is c. Space groups are those of the pure oxides. The starting state was tested for a plateau by relaxing its atoms further, towards 0.001 eV/Å, and then its cell if they moved, and any fall of over 0.5 meV per formula unit was kept. The reversed states and any minimum on a route weren't tested so. The cations are in one fixed quasi-random arrangement. Coordinations are Hoppe's effective ones, with their weighted bond lengths. The dopants' and vacancies' sites aren't searched again in the reversed state, so it can differ in energy. Uniform reversal is a climbing elastic band on which the rows of anions along c are held in step, as is the ions' net shift along a and b. The atoms are otherwise free. A barrier is its top over the starting state. That top wasn't tested for a second unstable direction, so a lower way may lie beside it. The polarisation is half the charge that a reversal moves along c, by Berry phases. Those phases, and the images' and the reversed state's energies, are at (¼, ¼, ¼). The steepest slope is the field along c at which the band's own path would run downhill throughout. Nothing is relaxed in a field, so it only estimates the intrinsic coercive field. Real films switch by nuclei and moving walls, at lower fields. The free path holds no atoms, and its barrier depends on the cell's size. It was searched with PET-MAD, on which its way between the saddles rests. The other methods have only the saddle that is highest in the main one.", "known_errors": ["The checks against measurements give mean differences, for r²SCAN+rVV10 unless another method is named. Our marks were set beforehand. A value's is in brackets, and changes between compositions or stresses have to be within 50% of their size, with 80% going the right way.", "The polarisation by the tetragonal route, against spontaneous ones inferred from Y-doped HfO2 films: 12% off on 3 values (mark 20%). This met our marks.", "That polarisation, against √3 times the remanent one of (111) HfO2 films with Ce, Y or Zr: 2.1 times as large on 5 values (mark 20%); the changes are 46% off; 2 of 2 go the right way. This missed our marks. A remanent value counts only the part of a film that is polar and switches.", "The steepest slope of a uniform reversal's energy against its polarisation, on the route where it's least, against the coercive fields along c of (111) HfO2 films with Ce, Y or Zr: 7.7 times as large on 5 values (mark 50%). This missed our marks. Films switch by nuclei and moving walls.", "Barriers have no measured values. Other dopants weren't checked, nor the effects of vacancies or strain.", "VASP's r²SCAN+rVV10 differs by 4% on 22 barriers (of 74 meV per formula unit on average).", "In undoped crystals, on 24 barriers (of 106 meV per formula unit on average), the differences from the RPA are 5% for r²SCAN+rVV10, 7% for r²SCAN, 5% for PBEsol, 9% for LDA and 12% for HSE06.", "The free path is searched twice, the second time harder, and the lower sound one is kept. ", "Our DFT code warns that the Berry phases' mesh is coarse, but 2×2×4 k-points changed 15 polarisations by 0.3% at most.", "Another quasi-random arrangement of the dopants changed 48 uniform barriers by 11% on average, and 37 meV per formula unit at most."], "starting_state": {"r²SCAN+rVV10": {"a_b_c_A": [5.265, 5.057, 5.096], "volume_per_cation_site_A3": 33.92, "by_element": {"Be": {"coordination": 3.0, "bond_A": 1.561, "bader_charge_e": 1.75}, "Zr": {"coordination": 6.6, "bond_A": 2.139, "bader_charge_e": 2.69}, "O": {"coordination": 3.1, "bond_A": 2.081, "bader_charge_e": -1.36}}, "mean_anion_shifts_from_fluorite_A": {"tetragonal_along_a": 0.345, "polar_along_c": 0.225, "antipolar_along_c": 0.261}}, "gap_eV": {"r²SCAN+rVV10": 3.98, "HSE06": 5.14}}, "uniform_reversal": {"by the tetragonal structure": {"motion": "The threefold oxygens go back through their fluorite sites, and the same layers end polar.", "no_band_to_a_reversed_state": "In r²SCAN+rVV10 the reversed state relaxed to a structure nearer to the tetragonal phase. It ended 0.33 Å rms from the pure tetragonal phase, with 3 atoms over 0.7 Å from its sites, and 15% of the way to the antipolar phase.", "r²SCAN+rVV10": {"tetragonal_minimum": "a distorted one, in which only 62% of the Hf and Zr that could have eight bonds keep them", "anions'_mean_travel_against_the_cations_A": 0.203, "effective_charge_of_an_anion_over_that_travel_e": -2.16, "images": {"charge_switched_uC_per_cm2": [0.0, 5.7, 11.8, 19.4, 26.4, 34.1, 40.1], "energy_meV_per_formula_unit": [0.0, 7.1, 22.1, 27.9, 24.1, 10.9, 3.6], "largest_force_left_eV_per_A": 0.04}}, "top": {"r²SCAN+rVV10": {"a_b_c_A": [5.238, 5.076, 5.076], "volume_per_cation_site_A3": 33.74, "by_element": {"Be": {"coordination": 3.4, "bond_A": 1.633, "bader_charge_e": 1.76}, "Zr": {"coordination": 6.3, "bond_A": 2.13, "bader_charge_e": 2.69}, "O": {"coordination": 3.0, "bond_A": 2.081, "bader_charge_e": -1.36}}, "mean_anion_shifts_from_fluorite_A": {"tetragonal_along_a": 0.311, "polar_along_c": 0.125, "antipolar_along_c": 0.108}}, "gap_eV": {"r²SCAN+rVV10": 4.17, "HSE06": 5.31}}}, "with the layers changing roles": {"motion": "The spacer layers turn polar as the polar ones turn into spacers. Halfway is the Pbcn structure, or the tetragonal one where the antipolar shift vanishes.", "no_band_to_a_reversed_state": "In r²SCAN+rVV10 the reversed state relaxed to a structure nearer to the tetragonal phase. It ended 0.33 Å rms from the pure tetragonal phase, with 3 atoms over 0.7 Å from its sites, and 12% of the way to the antipolar phase."}, "across the cation planes": {"motion": "The threefold oxygens go on through a plane of cations, by the Pbcm structure. That moves charge the opposite way to the other two routes.", "barrier_meV_per_formula_unit": {"r²SCAN+rVV10": 135.2, "r²SCAN": 144.7, "PBEsol": 128.9, "LDA": 127.2, "HSE06": 160.5}, "polarisation_uC_per_cm2": {"r²SCAN+rVV10": 68.2, "r²SCAN": 69.1, "PBEsol": 68.1, "LDA": 68.5}, "steepest_slope_as_a_field_there_and_back_MV_per_cm": {"r²SCAN+rVV10": [19.4, 20.5], "r²SCAN": [20.5, 21.7], "PBEsol": [16.1, 20.8], "LDA": [18.0, 21.1]}, "reversed_state's_energy_meV_per_formula_unit": {"r²SCAN+rVV10": 15.2, "r²SCAN": 15.3, "PBEsol": 13.8, "LDA": 13.4}, "r²SCAN+rVV10": {"anions'_mean_travel_against_the_cations_A": 0.777, "effective_charge_of_an_anion_over_that_travel_e": -1.92, "images": {"charge_switched_uC_per_cm2": [0.0, 6.4, 13.9, 25.0, 39.0, 55.7, 74.4, 88.1, 101.8, 112.9, 123.2, 130.2, 136.5], "energy_meV_per_formula_unit": [0.0, 25.8, 35.4, 63.5, 97.8, 125.6, 135.2, 128.9, 111.9, 89.3, 48.4, 42.6, 15.2], "largest_force_left_eV_per_A": 0.03}}, "top": {"r²SCAN+rVV10": {"a_b_c_A": [5.281, 4.975, 5.06], "volume_per_cation_site_A3": 33.24, "by_element": {"Be": {"coordination": 3.8, "bond_A": 1.665, "bader_charge_e": 1.76}, "Zr": {"coordination": 6.2, "bond_A": 2.126, "bader_charge_e": 2.67}, "O": {"coordination": 2.9, "bond_A": 2.073, "bader_charge_e": -1.35}}, "mean_anion_shifts_from_fluorite_A": {"tetragonal_along_a": 0.359, "polar_along_c": 0.63, "antipolar_along_c": 0.645}}, "gap_eV": {"r²SCAN+rVV10": 3.7, "HSE06": 4.88}}}}, "lowest_free_path_found": {"search": "PET-MAD relaxed 2 paths, towards 1 reversed state. The one that was kept, by its r²SCAN+rVV10 top, began as the route across the cation planes, taken by single rows of oxygen. It has 11 high summits in PET-MAD, of which r²SCAN+rVV10 refined 1.", "barrier_meV_per_formula_unit": {"r²SCAN+rVV10": 52.4, "r²SCAN": 47.4, "PBEsol": 43.8, "LDA": 50.8, "HSE06": 46.1}, "PET-MAD": {"deepest_well_on_the_way_under_both_polar_states_meV_per_formula_unit": 36}, "r²SCAN+rVV10": {"barrier_eV_per_cell": 1.68, "barrier_over_the_lowest_uniform_one": 0.39, "rows_of_oxygen_at_the_top": {"under a fifth of the way": 4, "on their way": 4, "over four fifths of the way": 0}}, "top": {"r²SCAN+rVV10": {"a_b_c_A": [5.229, 5.052, 5.197], "volume_per_cation_site_A3": 34.32, "by_element": {"Be": {"coordination": 2.5, "bond_A": 1.522, "bader_charge_e": 1.76}, "Zr": {"coordination": 6.5, "bond_A": 2.134, "bader_charge_e": 2.68}, "O": {"coordination": 3.1, "bond_A": 2.082, "bader_charge_e": -1.35}}, "mean_anion_shifts_from_fluorite_A": {"tetragonal_along_a": 0.283, "polar_along_c": 0.464, "antipolar_along_c": 0.504}}, "gap_eV": {"r²SCAN+rVV10": 4.34, "HSE06": 5.45}}}, "changes": {"from": "ZrO2, stress-free", "the barrier to uniform reversal across the cation planes, in meV per formula unit": {"r²SCAN+rVV10": 6.1, "r²SCAN": 2.3, "PBEsol": -5.9, "LDA": -3.5, "HSE06": -3.3, "methods_agree_on_the_sign": "no"}, "the barrier on the lowest free path found, in meV per formula unit": {"r²SCAN+rVV10": 10.2, "r²SCAN": 6.6, "PBEsol": 2.2, "LDA": 12.5, "HSE06": 5.2, "methods_agree_on_the_sign": "yes", "note": "The two paths lead to different reversed states, by different routes, which the methods can rank differently. The two paths differ in kind, as only one has its rows in step at its top."}, "the polarisation that reverses across the cation planes, in μC/cm²": {"r²SCAN+rVV10": 1.7, "r²SCAN": 1.3, "PBEsol": 1.9, "LDA": 2.4, "methods_agree_on_the_sign": "yes"}}, "r²SCAN+rVV10_structure_at_the_top_across_the_cation_planes": {"cell_A": [[10.562, 0.0, 0.0], [0.0, 9.951, 0.0], [0.0, 0.0, 10.121]], "fractional_positions": {"Be": "0.0452 0.9195 0.0484; 0.2445 0.6327 0.2186", "Zr": "0.0161 0.0047 0.4765; 0.9765 0.2142 0.2131; 0.9841 0.2319 0.7226; 0.0187 0.5131 0.9625; 0.0166 0.5168 0.4840; 0.9791 0.7313 0.2243; 0.9834 0.7426 0.7276; 0.2346 0.0142 0.2136; 0.2277 0.0107 0.7193; 0.2592 0.2379 0.9607; 0.2610 0.2376 0.4836; 0.2313 0.5024 0.7234; 0.2648 0.7420 0.9671; 0.2633 0.7354 0.4702; 0.5150 0.0118 0.9705; 0.5152 0.0128 0.4594; 0.4897 0.2392 0.2180; 0.4902 0.2304 0.7163; 0.5091 0.5153 0.9870; 0.5074 0.5142 0.4648; 0.4828 0.7431 0.2254; 0.4865 0.7381 0.7305; 0.7326 0.0043 0.2228; 0.7378 0.0186 0.7289; 0.7681 0.2359 0.9820; 0.7710 0.2483 0.4694; 0.7318 0.5064 0.2175; 0.7292 0.5150 0.7121; 0.7690 0.7427 0.9737; 0.7626 0.7370 0.4589", "O": "0.1496 0.1946 0.1163; 0.1248 0.1441 0.3489; 0.1211 0.1539 0.5957; 0.1307 0.1544 0.8380; 0.1917 0.4250 0.5104; 0.0456 0.4302 0.7348; 0.1956 0.4280 0.9349; 0.1291 0.6423 0.1015; 0.1278 0.6375 0.3414; 0.1245 0.6586 0.5996; 0.1247 0.6625 0.8458; 0.0504 0.9303 0.2121; 0.1987 0.9256 0.4941; 0.0503 0.9273 0.7015; 0.1875 0.9302 0.0090; 0.3778 0.1023 0.0990; 0.3691 0.1155 0.3426; 0.3768 0.0986 0.5955; 0.3780 0.1053 0.8486; 0.4350 0.3315 0.4497; 0.3155 0.3236 0.7144; 0.4315 0.3348 0.0190; 0.3671 0.6155 0.1013; 0.3694 0.6055 0.3411; 0.3754 0.6107 0.5972; 0.3782 0.5983 0.8485; 0.2904 0.8163 0.2334; 0.4419 0.8310 0.4572; 0.3083 0.8322 0.7489; 0.4428 0.8297 0.9774; 0.6247 0.1533 0.0993; 0.6278 0.1586 0.3436; 0.6271 0.1484 0.5915; 0.6245 0.1602 0.8502; 0.5490 0.4320 0.2285; 0.6903 0.4332 0.4729; 0.5562 0.4212 0.7173; 0.6902 0.4233 0.9974; 0.6221 0.6581 0.0980; 0.6226 0.6509 0.3437; 0.6241 0.6611 0.5954; 0.6252 0.6475 0.8501; 0.5457 0.9357 0.2296; 0.6939 0.9246 0.4593; 0.5590 0.9282 0.7379; 0.6949 0.9297 0.9878; 0.8686 0.0984 0.1002; 0.8752 0.0941 0.3472; 0.8752 0.1008 0.5935; 0.8651 0.1262 0.8430; 0.8137 0.3283 0.2436; 0.9527 0.3317 0.4599; 0.8110 0.3375 0.6939; 0.9465 0.3360 0.0182; 0.8768 0.5970 0.0990; 0.8771 0.5905 0.3453; 0.8738 0.6169 0.5964; 0.8727 0.5996 0.8479; 0.7989 0.8172 0.2268; 0.9458 0.8220 0.4451; 0.8085 0.8347 0.7497; 0.9497 0.8219 0.9952"}}, "run_times": ["tighter r²SCAN+rVV10 relaxations of the phases in our DFT code, 12 runs (94 atoms): 41 to 274 s each on 8 vCPUs (AMD EPYC, Intel Xeon).", "one route's r²SCAN+rVV10 relaxations and elastic bands in our DFT code, with starts and steps from PET-MAD, 3 runs (94 atoms): 532 to 1,162 s each on 8 vCPUs (AMD EPYC).", "a search for paths with PET-MAD, and its r²SCAN+rVV10 saddles in our DFT code, 2 runs (94 atoms): 1,053 to 1,114 s each on 16 vCPUs (AMD EPYC).", "r²SCAN+rVV10 single points in our DFT code, with a search for lower electronic states and Bader charges (94 atoms): 707 s on 16 vCPUs (AMD EPYC).", "the phases, bands and saddle relaxed again in r²SCAN, in our DFT code, with steps from PET-MAD (94 atoms): 922 s on 8 vCPUs (AMD EPYC).", "tighter r²SCAN relaxations of the phases in our DFT code (94 atoms): 458 s on 8 vCPUs (Intel Xeon).", "r²SCAN single points in our DFT code, with a search for lower electronic states (94 atoms): 334 s on 16 vCPUs (AMD EPYC).", "the phases, bands and saddle relaxed again in PBEsol, in our DFT code, with steps from PET-MAD (94 atoms): 621 s on 8 vCPUs (AMD EPYC).", "tighter PBEsol relaxations of the phases in our DFT code (94 atoms): 328 s on 8 vCPUs (Intel Xeon).", "PBEsol single points in our DFT code, with a search for lower electronic states (94 atoms): 63 s on 16 vCPUs (AMD EPYC).", "the phases, bands and saddle relaxed again in LDA, in our DFT code, with steps from PET-MAD (94 atoms): 709 s on 8 vCPUs (AMD EPYC).", "tighter LDA relaxations of the phases in our DFT code (94 atoms): 150 s on 8 vCPUs (Intel Xeon).", "LDA single points in our DFT code, with a search for lower electronic states (94 atoms): 54 s on 16 vCPUs (AMD EPYC).", "HSE06 single points in our DFT code, with a search for lower electronic states (94 atoms): 57 s on one H200.", "r²SCAN+rVV10 single points in our DFT code, with a search for lower electronic states and Berry phases (94 atoms): 606 s on 16 vCPUs (AMD EPYC).", "r²SCAN single points in our DFT code, with a search for lower electronic states and Berry phases (94 atoms): 355 s on 16 vCPUs (AMD EPYC).", "PBEsol single points in our DFT code, with a search for lower electronic states and Berry phases (94 atoms): 95 s on 16 vCPUs (AMD EPYC).", "LDA single points in our DFT code, with a search for lower electronic states and Berry phases (94 atoms): 75 s on 16 vCPUs (AMD EPYC).", "r²SCAN+rVV10 single points in our DFT code, with a search for lower electronic states, 2 runs (94 atoms): 119 s each on 16 vCPUs (AMD EPYC)."]}